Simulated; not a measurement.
{"formula": "AgVOF4", "space_group": "P2_1/c", "property": "band gap", "method": {"name": "HSE06, without phonons or spin–orbit coupling, but for the values that name the coupling", "program": "dft", "known_error": "In our tests on 25 oxides of early transition metals to which it gave 2 to 4 eV, HSE06 missed the measured gap, mostly an edge of absorption, by 0.4 eV on average, and was usually too wide."}, "notes": ["Coordinates of k are in the reciprocal axes of the conventional cell.", "The remaining notes are on the crystal's structure and ground state.", "A crystal with this formula and space group has been made, but this one began from another, predicted structure, and needn't have the same arrangement of atoms."], "caution": "The crystal's structure or ground state is in some doubt; see the notes after the results.", "values": {"band_gap_eV": 3.29, "gap_type": "direct", "valence_top_at": "zone-boundary point k = (0.5, 0, 0)", "conduction_bottom_at": "zone-boundary point k = (0.5, 0, 0)", "least_direct_gap_eV": 3.29, "band_gap_with_spin_orbit_eV": 3.23}, "structure": {"cell": {"a": 5.44, "b": 4.912, "c": 13.812, "beta": 98.49}, "sites": [["Ag", "4e", 0.174, -0.0317, 0.4158], ["V", "4e", 0.3411, -0.0018, 0.1419], ["O", "4e", 0.1692, 0.7036, 0.5712], ["F", "4e", 0.1164, 0.2875, 0.6878], ["F", "4e", 0.3892, 0.2216, 0.5599], ["F", "4e", 0.3508, 0.3906, 0.3718], ["F", "4e", 0.3809, 0.6749, 0.7592]], "relaxed_in": "r²SCAN", "starting_structure": "a calculated one from the Alexandria database"}, "ground_state": {"method": "r²SCAN", "program": "dft", "energy_above_hull_meV_per_atom": 0, "band_gap_eV": 1.8, "magnetic_order": "none"}, "notes_on_the_results": {"notes": ["The conduction bands are as low at a point near k = (0.42, 0.39, 0.25), to within 0.01 eV.", "The gap with spin–orbit coupling is HSE06's, less the 0.06 eV that the coupling takes from the gap in r²SCAN on this structure.", "The remaining notes are on the crystal's structure and ground state.", "The crystal's relaxation moved far from the starting structure."]}, "run_times": {"this_property": ["HSE06 single point with band energies (28 atoms, 36 k-points, bands at 5 k-points): 53 s on 16 vCPUs (AMD EPYC).", "r²SCAN+SOC single point with band energies (28 atoms, 32 k-points, with a search for the band edges over many further k-points): 22 s on 16 vCPUs (AMD EPYC).", "Together these used 20 vCPU-minutes.", "Of these, the runs added for a study of the band edges with spin–orbit coupling (methods run: r²SCAN+SOC) used 5.9 vCPU-minutes.", "A calculation may also rest on runs that weren't added for it."]}}